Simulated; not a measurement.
{"formula": "Cs2VF6", "space_group": "Immm", "property": "lattice thermal conductivity", "of": {"temperature_K": 600}, "method": {"name": "the phonons' Boltzmann equation with three-phonon, four-phonon and isotope scattering but none by spins, and wave-like tunnelling between branches, on forces from r²SCAN+U", "program": "The DFT code, phono3py 4.13 and FourPhonon 1.3, with our own scripts for the force constants", "known_error": "Our test against measurement left out runs that failed such a check."}, "notes": ["The crystal is taken as perfectly ordered, and any mixing of its elements on one kind of site, as in a solid solution, would usually lower the conductivity, and greatly if their masses differ widely.", "The forces are those of the ferromagnetic state that was calculated, at 0 K. Heat that the spins carry is left out, and so is their scattering of phonons. That scattering would lower the lattice's part, above all where the spins are disordered. In our test at 300 K, MnF₂, MnO and MnTe, and NiO and Fe₂O₃ with a U, came out at 0.7 to 1.4 times their measured conductivities, but Cr₂O₃ at 3.4 times.", "An element's sites are numbered in the order in which the structure lists them.", "Wavevectors q are in the reciprocal axes of the conventional cell.", "The remaining notes are on the crystal's structure and ground state.", "In our tests on five chlorides and bromides, the gap in r²SCAN with a U was up to 1.5 eV too narrow. We have tested no fluoride, whose gap may be several eV too narrow.", "r²SCAN+U can choose the wrong magnetic order, or give one to a crystal that really has none.", "A U can give moments to a compound with one d electron that really has none, as it does the metal SrVO₃, and VO₂, whose ions really pair.", "With a U, an order of the d orbitals can distort a crystal far more than it really does."], "caution": "Some of these results are doubtful; see the notes after them.", "values": {"conductivity_W_per_m_K": null}, "structure": {"cell": {"a": 6.29, "b": 6.319, "c": 9.144}, "sites": [["Cs", "4i", 0, 0, 0.2495], ["V", "2b", 0, 0.5, 0.5], ["F", "4j", 0.5, 0, 0.2045], ["F", "8n", 0.2962, 0.2089, 0]], "relaxed_in": "r²SCAN+U (U = 1 eV on V)", "starting_structure": "a calculated one from the Materials Cloud three-dimensional crystals database, as copied in the data set Massive Atomic Diversity"}, "ground_state": {"method": "r²SCAN+U", "program": "dft", "energy_above_hull_meV_per_atom": 0, "magnetic_order": "ferromagnetic", "kind_of_order_is_decided_in_this_method": false}, "notes_on_the_results": {"notes": ["Those differ slightly, which adds to the error of any difference between the runs, and can by itself fail a check.", "The conductivity isn't settled, since the fitted force constants miss the harmonic forces by 10.7%, where the limit is 5%. That is a failure of the fit, which in a magnet or a metal can come of the electrons changing their state as the atoms move.", "The fitted force constants miss the cubic forces by 38.7%, where the limit is 25%. That is a failure of the fit, which in a magnet or a metal can come of the electrons changing their state as the atoms move. In displacements as large as thermal motion's at 600 K the cubic forces are 32.7% of the harmonic ones, and we trust force constants of the lattice at rest only up to 30%. Its phonons' widths are on average 54.8% of their frequencies, counting none as over 100%, where we trust this perturbation theory only up to 8%. Without four-phonon scattering, whose calculated rates are unsure once they are so high, the mean width would be 11.9%. The solution itself came to 0.45 W/(m K), as a mean over directions. That and the figures below may be far off, and count as no values. In our tests, crystals that were too anharmonic mostly came out at 0.4 to 0.9 times their measured conductivities, but CuI at 4 times. The force constants were fitted to the forces in 132 randomly displaced supercells, with Born charges found by perturbation theory with PBEsol+U, on the crystal as relaxed in that, with a U of 2.4 eV on V.", "By direction, the solution came to 0.47 W/(m K) along a, 0.45 along b and 0.41 along c.", "The heat capacity is 1.97 MJ/(m³ K). In displacements as large as classical thermal motion's, the cubic forces are 33% of the harmonic ones. The strongest bonds set that figure, which says little of a loosely held atom. Over all the modes, most of which carry little heat, the phonons' widths are on average 54.8% of their frequencies, and would be 11.9% without four-phonon scattering. Four-phonon collisions make 50% of the scattering of those that carry the heat.", "Half of the heat is carried by phonons below 34 cm⁻¹, and nine tenths below 364, in a spectrum that reaches 653 and whose widest gap runs from 443 to 568. Half is carried by free paths of over 0.53 nm, in modes that hold 1.5% of the heat capacity. Half is carried by phonons that are faster than 1.5 km/s, and half by those that live longer than 0.39 ps. These medians follow whichever modes still carry the heat, so more scattering can raise them.", "By frequency, in steps of 100 cm⁻¹ from zero, the shares of the heat are 77, 3, 4, 8, 2 and 1%, with 4% above 600. By branch, counted from the lowest at each wavevector, the first 6 carry 13, 20, 34, 1, 1 and 0%, and the other 21 together 32%.", "These are the 8 modes with the largest shares of the heat on this mesh of 1,134 wavevectors, each with its number of equivalent wavevectors, its frequency, speed and lifetime, and their joint share: branch 3 at q = (1/9, 0, 1/7), ×4, 21 cm⁻¹, 2.7 km/s, 2.5 ps, 3.6%; branch 3 at q = (1/9, 0, 0), ×2, 16 cm⁻¹, 2.7 km/s, 3.6 ps, 3.4%; branch 3 at q = (1/9, 1/9, 1/7), ×8, 25 cm⁻¹, 2.5 km/s, 1.4 ps, 3.2%; branch 3 at q = (1/9, 1/9, 0), ×4, 21 cm⁻¹, 2.5 km/s, 2.0 ps, 2.6%; branch 3 at q = (0, 1/9, 1/7), ×4, 20 cm⁻¹, 2.5 km/s, 2.0 ps, 2.6%; branch 3 at q = (2/9, 1/9, 1/7), ×8, 37 cm⁻¹, 2.3 km/s, 1.4 ps, 2.3%; branch 3 at q = (0, 1/9, 0), ×2, 13 cm⁻¹, 2.4 km/s, 2.3 ps, 1.7%; branch 3 at q = (2/9, 0, 1/7), ×4, 35 cm⁻¹, 2.5 km/s, 1.5 ps, 1.5%. The modes nearest Γ also stand for the longer waves that the mesh misses, so their shares, and those of the lowest frequencies, depend on the mesh. The four-phonon rates are sampled at random, so the lifetime and share of a mode that is scattered mostly that way can be far off.", "It would be 41% higher without four-phonon scattering, the same with one isotope of each element, and the same by relaxation times, which treat every collision as resisting the flow. Tunnelling between modes gives 86% of it, or 0.39 W/(m K), which is left out of the shares of the heat above. In grains of 100 nm, whose walls scatter every phonon, it is 0.45 W/(m K), or 100% as much. That includes 0.39 W/(m K) of tunnelling, which was calculated again with the walls' scattering added to the modes' widths. Of the heat in those grains, tunnelling aside, half is carried below 35 cm⁻¹ and nine tenths below 364, and the lowest three branches carry 66%. With tunnelling, the conductivity within such a grain is 0.47 W/(m K) along a, 0.45 along b and 0.41 along c. Tunnelling isn't calculated again for the mean values without four-phonon scattering and with one isotope of each element, but is held at 0.39 W/(m K).", "By the fitted force constants, the lowest optical mode at Γ is 49 cm⁻¹, with 100% of its kinetic energy on F (100% on F2); and the lowest mode of the waves that double the cell, at q = (1/2, 0, 1/2), is 28 cm⁻¹, moving the atoms mostly along b, with 61% of its kinetic energy on Cs, 26% on F (17% on F2) and 13% on V. Under 40 cm⁻¹ the fit can be off by tens of cm⁻¹, and can hide a weak instability. A mode can be low because its atoms are heavy, so these shares needn't show which atom is held most loosely.", "At 600 K its phonons are strongly damped. Heat then also shifts their frequencies, which is left out, and can change the value by a third or more.", "A separate calculation of its harmonic spectrum, by frozen waves, found no imaginary mode at its own wavevectors.", "The remaining notes are on the crystal's structure and ground state.", "The crystal's structure is within 0.1 Å of space group I4/mmm.", "The crystal's relaxation began in space group Fm-3m with 9 atoms in the primitive cell, and didn't keep that symmetry.", "The magnetic order is undecided, since the lowest states are too close to rank with confidence.", "The gap depends on the order: in r²SCAN+U and on the same k-points, another state, with opposed spins and no net moment, has a gap that is 0.08 eV wider."]}, "run_times": {"this_property": ["Drawing of randomly displaced supercells: 1 s on 4 vCPUs (AMD EPYC).", "r²SCAN+U single point, 132 runs (spin-polarised): from 17 s (27 atoms, 12 k-points) to 2.9 min (36 atoms, 12 k-points) on 16 vCPUs (AMD EPYC), summing to 2.3 h.", "r²SCAN+U single point, 2 runs (27 atoms, 9 k-points, spin-polarised): 47 to 72 s each on 4 vCPUs (AMD EPYC).", "r²SCAN+U single point, 2 runs (45 atoms, 6 k-points, spin-polarised): 8.7 to 9.0 min each on 16 vCPUs (AMD EPYC).", "PBEsol+U single point, 4 runs (9 atoms, spin-polarised): from 6 s (3×3×3 k-mesh, light settings) to 8 s (48 k-points) on 4 vCPUs (AMD EPYC), summing to 27 s.", "PBEsol+U search for the lowest filling of the orbitals, 2 runs (9 atoms, 16 k-points, spin-polarised, light settings): 5 to 37 s each on 4 vCPUs (AMD EPYC).", "PBEsol+U relaxation (9 atoms, 48 k-points, spin-polarised, 8 steps): 19 s on 4 vCPUs (AMD EPYC).", "PBEsol+U relaxation (9 atoms, 200 k-points, spin-polarised, 2 steps): 8 s on 16 vCPUs (AMD EPYC).", "PBEsol+U single point with band energies, 2 runs (9 atoms, 200 k-points, spin-polarised): 15 s (bands at 8 k-points) and 28 s (bands at 76 k-points) on 4 vCPUs (AMD EPYC).", "PBEsol+U DFPT permittivity and Born charges with their ground state (9 atoms, 5×5×5 k-mesh, further k-points of its own for the field's response, spin-polarised): 73 s on 16 vCPUs (AMD EPYC).", "phono3py and FourPhonon, phonon Boltzmann transport with three-phonon scattering and randomly sampled four-phonon processes, after a fit of force constants to given forces (9 atoms, 1,134 three-phonon q-points): 2.8 min on 16 vCPUs (AMD EPYC).", "Together these used 43 vCPU-hours."]}}